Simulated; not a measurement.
{"formula": "BaAlSi4O3N5", "space_group": "Cmc2_1", "property": "spin–orbit splittings at the band edges", "method": {"name": "r²SCAN with spin–orbit coupling", "program": "dft", "known_error": "In our tests on 11 semiconductors with no atom heavier than tellurium, r²SCAN's split-off energies were typically 5% under the measured ones (in Carrier and Wei, arXiv:cond-mat/0403409), while its gaps are usually too narrow, and its spin splittings have had only one test against measurement (Sakano et al., arXiv:1205.3005)."}, "notes": ["The bands, and so the gap, were made self-consistent with spin–orbit coupling, with no atom moved.", "Coordinates of k are in the reciprocal axes of the conventional cell.", "The remaining notes are on the crystal's structure and ground state.", "The gap in r²SCAN is typically 20 to 30% too narrow, by our tests."], "structure": {"cell": {"a": 5.631, "b": 13.701, "c": 9.377}, "sites": [["Ba", "4a", 0, 0.0274, 0], ["Al", "4a", 0, 0.4714, 0.2712], ["Si", "4a", 0, 0.2891, 0.0607], ["Si", "4a", 0, 0.2976, 0.5029], ["Si", "8b", 0.2488, 0.3279, 0.7826], ["O", "4a", 0, 0.4, 0.1165], ["O", "8b", 0.2471, 0.4468, 0.7622], ["N", "4a", 0, 0.1999, 0.3788], ["N", "4a", 0, 0.2908, 0.875], ["N", "4a", 0, 0.4076, 0.4349], ["N", "8b", 0.2484, 0.2235, 0.1139]], "relaxed_in": "r²SCAN", "starting_structure": "a calculated one from the Open Quantum Materials Database"}, "values": {"r²SCAN_gap_without_the_coupling_eV": 3.66, "r²SCAN_gap_with_the_coupling_eV": 3.66, "valence_top_at": "near k = (0.5, 0, 0)", "conduction_bottom_at": "Γ", "valence_spin_splitting_meV": 1, "conduction_spin_splitting_meV": 0, "conduction_spin_splitting_coefficient_α_eV_Å": "under 0.05"}, "ground_state": {"method": "r²SCAN", "program": "dft", "energy_above_hull_meV_per_atom": 40, "magnetic_order": "none"}, "notes_on_the_results": {"notes": ["Without the coupling, neither edge is a threefold level that lies clear of the other bands, so no split-off energy is given.", "Spins at the valence edge: the band's two branches lie within 1 meV of each other. The edge is a valley away from the k-points at which time reversal makes them meet, so it has no linear coefficient.", "Spins at the conduction edge: the band's two branches lie within 1 meV of each other. Near Γ they have no splitting that is linear in k, or one with a coefficient under 0.05 eV Å. The fit gives about 0.018, which is too small to be resolved here."]}, "run_times": {"this_property": ["r²SCAN+SOC single point with band energies (28 atoms, 45 k-points, with a search for the band edges over many further k-points): 1.7 min on 16 vCPUs (AMD EPYC)."]}}